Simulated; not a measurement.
{"formula": "Sr2CrN3", "space_group": "P-1", "property": "pair of antisites", "of": {"defect": "Cr and Sr on each other's sites", "charge": 0}, "method": {"name": "r²SCAN supercell, relaxed in a fixed cell", "program": "dft", "known_error": "It wasn't checked against measurement; in our tests larger cells changed it by up to 0.52 eV, and may change it by more where the two atoms aren't neighbours or leave their sites."}, "notes": ["Only the neutral defect was calculated, though in a crystal with a gap a charged one may cost less.", "An element's sites are numbered in the order in which the structure lists them."], "structure": {"cell": {"a": 5.716, "b": 5.952, "c": 6.644, "alpha": 72.94, "beta": 67.99, "gamma": 64.38}, "sites": [["Sr", "2i", 0.0839, 0.1851, 0.1699], ["Sr", "2i", 0.3416, 0.557, 0.3032], ["Cr", "2i", 0.3617, 0.0575, 0.6819], ["N", "2i", 0.1327, 0.3542, 0.7372], ["N", "2i", 0.3089, 0.9163, 0.4923], ["N", "2i", 0.4003, 0.8377, 0.909]], "relaxed_in": "r²SCAN", "starting_structure": "a measured one from the Crystallography Open Database"}, "values": {"energy_to_exchange_two_nearby_atoms_eV": null}, "ground_state": {"method": "r²SCAN", "program": "dft", "energy_above_hull_meV_per_atom": 0, "magnetic_order": "none"}, "notes_on_the_results": {"notes": ["Its energy isn't settled. Of the 27 atoms over 5.0 Å away, it moves 1 by more than the 0.5 Å that is allowed. The largest such move is N's 0.86 Å, so the supercell may be too small for it, or the crystal unstable. In a supercell of 72 atoms that repeats every 10.3 Å, the calculation gave 6.20 eV for the exchange of Cr–Sr1 (3.26 Å). A lone swap's energy in this crystal may be very different, so nothing here counts as a value. A learned potential (PET-OMat) gave DFT its first guess.", "The remaining notes are on the crystal's structure and ground state.", "At its size, the gap in r²SCAN is typically 20 to 40% too narrow, by our tests, and can be under half the real one."]}, "run_times": {"this_property": ["The learned potential PET-OMat, relaxations of a supercell with an antisite pair (72 atoms, 7 defect positions): 2.0 min on 16 vCPUs (AMD EPYC).", "r²SCAN relaxation in a fixed cell, 8 runs (72 atoms, 12 k-points): from 62 s (8 steps) to 2.6 min (spin-polarised, 8 steps) on 16 vCPUs (AMD EPYC), summing to 13 min.", "r²SCAN single point, 7 runs: from 17 s (12 atoms, 288 k-points) to 2.5 min (72 atoms, 48 k-points) on 16 vCPUs (AMD EPYC), summing to 9.3 min.", "r²SCAN single point (12 atoms, 72 k-points): 15 s on 4 vCPUs (AMD EPYC).", "Together these used 6.4 vCPU-hours.", "Its runs, timed or not, include those on the perfect crystal."]}}